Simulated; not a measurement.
{"formula": "SrSn2Te3", "space_group": "P-3m1", "property": "electronic permittivity and Born charges", "method": {"name": "HSE06 perturbation theory, with the ions held, on the structure from r²SCAN+rVV10", "program": "dft", "known_error": "In our tests of HSE06 on 19 crystals without moments, the electronic permittivity was typically 2% from the measured one, and at worst 35% too low."}, "notes": ["The indices and the reflectance, at normal incidence, hold well below the gap and above the vibrations, and the polarisability is by Clausius and Mossotti's relation. A single permittivity is a mean over directions, and the single index and the reflectance follow from the mean electronic permittivity. The principal indices are listed lowest first, and the birefringence is their spread.", "Tensors have x along a and y in the plane of a and b, and a Born tensor is that of the atom at its site's listed position, with a row for each direction of the field. An element's sites are numbered in the structure's order.", "The structure's stability wasn't tested in HSE06.", "The values leave out spin–orbit coupling.", "The remaining notes are on the crystal's structure and ground state.", "Without spin–orbit coupling, a narrow gap in r²SCAN+rVV10 of a compound of Sb, Te, Hg or Tl can be too wide as well as too narrow.", "With spin–orbit coupling a gap in r²SCAN+rVV10 is usually too narrow, so it needn't be nearer the real one than the gap without."], "caution": "Some of these results are doubtful; see the notes after them.", "structure": {"cell": {"a": 4.564, "c": 11.264}, "sites": [["Sr", "1a", 0, 0, 0], ["Sn", "2d", "1/3", "2/3", 0.3404], ["Te", "1b", 0, 0, 0.5], ["Te", "2d", "1/3", "2/3", 0.8222]], "relaxed_in": "r²SCAN+rVV10", "starting_structure": "a calculated one from the Open Quantum Materials Database"}, "values": {"electronic_permittivity": 14.3, "refractive_index": 3.79, "principal_refractive_indices": [3.36, 3.983, 3.983], "birefringence": 0.623, "reflectance_below_the_gap": 0.339, "electronic_polarisability_Å3_per_formula_unit": 39.6, "electronic_permittivity_tensor": [[15.9, 0, 0], [0, 15.9, 0], [0, 0, 11.3]], "born_charges_e": [{"site": "Sr", "mean": 2.9, "tensor": [[2.18, 0, 0], [0, 2.18, 0], [0, 0, 4.35]]}, {"site": "Sn", "mean": 4.78, "tensor": [[5.68, 0, 0], [0, 5.68, 0], [0, 0, 3.0]]}, {"site": "Te1", "mean": -4.26, "tensor": [[-5.13, 0, 0], [0, -5.13, 0], [0, 0, -2.51]]}, {"site": "Te2", "mean": -4.11, "tensor": [[-4.2, 0, 0], [0, -4.2, 0], [0, 0, -3.91]]}]}, "ground_state": {"method": "r²SCAN+rVV10", "program": "dft", "energy_above_hull_meV_per_atom": 48, "magnetic_order": "none"}, "notes_on_the_results": {"notes": ["Where the gap without exact exchange is narrow or closed, as it is here, HSE06's electronic permittivity can be far off.", "The remaining notes are on the crystal's structure and ground state.", "Another structure of this formula, one from Alexandria in space group Immm, lies 8 meV per atom below the crystal."]}, "run_times": {"this_property": ["HSE06 single point (6 atoms, 50 k-points): 7 s on 16 vCPUs (Intel Xeon).", "HSE06 DFPT permittivity and Born charges with their ground state (6 atoms, 50 k-points, 256-point k-mesh for the field's response in a reduced basis, 1,176-point k-mesh for the sum of the electric susceptibility, 18-point k-mesh for the exact exchange in that response): 11 min on 32 vCPUs (Intel Xeon).", "Together these used 5.9 vCPU-hours."]}}